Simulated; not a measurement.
{"formula": "Li3LuBr6", "space_group": "C2", "property": "effective masses", "method": {"name": "r²SCAN+rVV10 without spin–orbit coupling or phonons, as the bare bands' conductivity masses, averaged over each edge's carriers at 300 K", "program": "The DFT code and BoltzTraP2 26.3.1", "known_error": "In our tests against HSE06 with spin–orbit coupling, r²SCAN's mean masses were 8% off for the electrons of 12 semiconductors and 13% off for the holes of nine, which were mostly too light."}, "notes": ["A carrier's mass is the harmonic mean over directions.", "The distance to the next band is the least at one k-point, among the states within 0.1 eV of the edge.", "Coordinates of k are in the reciprocal axes of the conventional cell.", "The remaining notes are on the crystal's structure and ground state.", "The gap of a halide in r²SCAN+rVV10 is typically 25 to 35% too narrow, by our tests."], "values": {"electron_mass_mₑ": 1.2, "electron_masses_by_direction_mₑ": {"at 10° from the normal to the bc plane": 1.1, "along b": 1.2, "at 10° from c": 1.3}, "electron_density_of_states_mass_mₑ": 2.8, "effective_density_of_conduction_states_at_300_K_per_cm3": 1.2e+20, "conduction_bottom_at": "zone-boundary point k = (0.5, 0.5, −0.5)", "distance_to_the_next_conduction_band_eV": 0.09, "hole_mass_mₑ": 1.9, "hole_masses_by_direction_mₑ": {"at 7° from the normal to the ab plane": 1.1, "at 7° from a": 2.4, "along b": 3.6}, "hole_density_of_states_mass_mₑ": 3.2, "effective_density_of_valence_states_at_300_K_per_cm3": 1.4e+20, "valence_top_at": "Γ", "distance_to_the_next_valence_band_eV": 0.0}, "structure": {"cell": {"a": 6.766, "b": 11.685, "c": 6.739, "beta": 109.75}, "sites": [["Li", "2a", 0, 0, 0], ["Li", "2a", 0, 0.3388, 0], ["Li", "2b", 0, 0.5057, 0.5], ["Lu", "2a", 0, 0.6694, 0], ["Br", "4c", 0.241, 0.502, 0.2509], ["Br", "4c", 0.2505, 0.8371, 0.2396], ["Br", "4c", 0.2484, 0.164, 0.2426]], "relaxed_in": "r²SCAN+rVV10", "starting_structure": "a calculated one, made by putting other elements into a structure from the Materials Project or the Crystallography Open Database and relaxing it with the learned potential PET-OMat"}, "ground_state": {"method": "r²SCAN+rVV10", "program": "dft", "energy_above_hull_meV_per_atom": 1, "magnetic_order": "none"}, "run_times": {"this_property": ["r²SCAN+rVV10 single point with band energies, 5 runs (10 atoms, 36 k-points): from 6 s (bands at 68 k-points) to 25 s (bands at 320 k-points) on 16 vCPUs (AMD EPYC), summing to 86 s.", "BoltzTraP2, band interpolation and Boltzmann transport (10 atoms, 8 bands, 578 irreducible k-points): 8 s on 4 vCPUs (Intel Xeon).", "Together these used 23 vCPU-minutes."]}}